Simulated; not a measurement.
{"formula": "C12H28Cl2CuN4O2", "space_group": "P-1", "property": "effective masses", "method": {"name": "r²SCAN+rVV10 without spin–orbit coupling or phonons, as the bare bands' conductivity masses, averaged over each edge's carriers at 300 K", "program": "The DFT code and BoltzTraP2 26.3.1", "known_error": "We have no test on magnets or on crystals of molecules or on bands as narrow as its electrons', whose masses depend strongly on the functional, and whose real carriers often hop as small polarons."}, "notes": ["A carrier's mass is the harmonic mean over directions.", "The distance to the next band is the least at one k-point, among the states within 0.1 eV of the edge.", "The moments are held in their order, which a real crystal may have lost at 300 K. Another order, even of nearly the same energy, can halve or double a heavy mass.", "Values are capped at 50 mₑ. A heavier mass is only rough, and the interpolation's noise can make it far too light.", "The remaining notes are on the crystal's structure and ground state.", "r²SCAN binds monovalent Cu in halides too weakly against divalent Cu and the metal, by 0.3 to 0.5 eV for each Cu atom in our tests against measurement. So it makes the real CuCl, CuBr and CuI unstable, and halides with less Cu too stable.", "Without a U, the gap in r²SCAN+rVV10 of a compound with moments on an open d shell can be several times too narrow.", "r²SCAN+rVV10 can choose the wrong magnetic order, or give one to a crystal that really has none."], "caution": "Some of these results are doubtful; see the notes after them.", "structure": {"cell": {"a": 6.443, "b": 7.712, "c": 8.575, "alpha": 95.85, "beta": 108.44, "gamma": 96.41}, "sites": [["N", "2i", 0.1659, 0.1492, 0.8922], ["N", "2i", 0.2283, 0.2554, 0.2488], ["H", "2i", 0.0463, 0.6159, 0.8368], ["H", "2i", 0.0743, 0.1511, 0.7715], ["H", "2i", 0.0805, 0.3904, 0.961], ["H", "2i", 0.1508, 0.8355, 0.6827], ["H", "2i", 0.1545, 0.6212, 0.5853], ["H", "2i", 0.1651, 0.5021, 0.343], ["H", "2i", 0.1515, 0.014, 0.4471], ["H", "2i", 0.3067, 0.0988, 0.8933], ["H", "2i", 0.3321, 0.4087, 0.9178], ["H", "2i", 0.3607, 0.1291, 0.6312], ["H", "2i", 0.4318, 0.4748, 0.2153], ["H", "2i", 0.4851, 0.3409, 0.4788], ["H", "2i", 0.4786, 0.1245, 0.3806], ["H", "2i", 0.4992, 0.2633, 0.1661], ["Cu", "1a", 0, 0, 0], ["C", "2i", 0.0476, 0.7106, 0.6139], ["C", "2i", 0.0755, 0.3699, 0.2809], ["C", "2i", 0.2316, 0.3332, 0.9766], ["C", "2i", 0.2464, 0.1436, 0.5101], ["C", "2i", 0.3616, 0.3372, 0.158], ["C", "2i", 0.3754, 0.2191, 0.4068], ["O", "2i", 0.0994, 0.2581, 0.5405], ["Cl", "2i", 0.3041, 0.8441, 0.0963]], "relaxed_in": "r²SCAN+rVV10", "starting_structure": "a measured one from the Crystallography Open Database"}, "values": {"electron_mass_mₑ": "over 50", "electron_masses_by_direction_mₑ": {"at 22° from a": 34, "at 17° from the normal to the ac plane": 46, "at 7° from c": "over 50"}, "electron_density_of_states_mass_mₑ": 13, "effective_density_of_conduction_states_at_300_K_per_cm3": 1.1e+21, "distance_to_the_next_conduction_band_of_its_spin_eV": 3.61, "hole_mass_mₑ": 2.3, "hole_masses_by_direction_mₑ": {"at 5° from [111]": 0.84, "at 4° from [1−11]": 10, "at 17° from [10−1]": "over 50"}, "hole_density_of_states_mass_mₑ": 4.3, "effective_density_of_valence_states_at_300_K_per_cm3": 2.2e+20, "distance_to_the_next_valence_band_of_its_spin_eV": 0.15}, "ground_state": {"method": "r²SCAN+rVV10", "program": "dft", "energy_above_hull_meV_per_atom": 163, "magnetic_order": "antiferromagnetic"}, "notes_on_the_results": {"notes": ["Electrons: 33.9 mₑ at 22° from a, 46.3 at 17° from the normal to the ac plane and 120 at 7° from c, with a harmonic mean of 50. Their density-of-states mass, with all bands and valleys, is 12.7 mₑ. At the edge's own wavevector, the next band of its spin lies 3.85 eV higher. Among the states within 0.1 eV of the edge, that vertical distance falls to about 3.61 eV.", "Holes: 0.84 mₑ at 5° from [111], 10.3 at 4° from [1−11] and 1400 at 17° from [10−1], with a harmonic mean of 2.32. Their density-of-states mass, with all bands and valleys, is 4.30 mₑ. At the edge's own wavevector, the next band of its spin lies 0.23 eV lower. Among the states within 0.1 eV of the edge, that vertical distance falls to about 0.15 eV.", "The gap of these bands, 1.27 eV, is well under HSE06's, 3.13, but HSE06 can overstate the gaps of such compounds, so either may be the nearer.", "The magnetic cell is twice as large as the crystal's primitive cell. That folds the bands, so the next band can be the same one, brought from another wavevector.", "The remaining notes are on the crystal's structure and ground state.", "Its volume ends 7% smaller than in the measured structure from which it began. The calculation leaves out thermal and zero-point expansion."]}, "run_times": {"this_property": ["r²SCAN+rVV10 single point with band energies, 6 runs (98 atoms, 60 k-points, spin-polarised): from 54 s (bands at 1 k-point) to 4.3 min (bands at 320 k-points) on 16 vCPUs (AMD EPYC), summing to 15 min.", "BoltzTraP2, band interpolation and Boltzmann transport (98 atoms, 8 bands, 532 irreducible k-points): 4 s on 4 vCPUs (AMD EPYC).", "Together these used 4.1 vCPU-hours."]}}